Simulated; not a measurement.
{"material": "amorphous Si₆₂Al₃₈ oxynitride with 27% N", "family": "silicate glasses and oxynitrides", "design": {"base": "Si", "second": "Al", "second_percent": 38, "third": null, "third_percent": 0, "fourth": null, "fourth_percent": 0, "nitrogen": 27}, "nominal_atomic_percent": {"Al": 14.65, "N": 16.59, "O": 44.87, "Si": 23.89}, "method": "One cell of this glass, which learned potentials quenched from the melt and DFT then relaxed. One cell's values scatter about the glass's. Springs kept the hot anions from pairing. So fast a quench leaves more disorder than a real glass has, and the composition may really crystallise or unmix. VASP then calculated the cells in r²SCAN+rVV10 at one k-point, without spin. A cell counts as relaxed if no force is over 0.15 eV/Å. A learned potential proposes how the ions follow a strain or a field, and directions in which it slides are pinned. That can leave one cell's modulus a fifth too high. The moduli are Voigt's averages, an upper bound. Neighbours are counted within 1.32 times the cation's usual distance to its three nearest anions, and their means are over the cations. The mean bond length averages each kind of bond's median. The formation energy is from the elements' crystals and molecules, whose runs had their own cutoff and k-meshes, with no correction. The electrons' responses are plain r²SCAN's. The spectrum is of independent electrons on a finer mesh, with the empty bands raised by HSE06's shift. Tauc's line is fitted where α is 30,000 to 200,000 per cm, and no gap is given where it ends well below the cells' lowest transitions. The index is at 633 nm, from ε∞ in a finite field, with that spectrum's dispersion.", "check_against_measurements": {"summary": "Against measurements on dense films and bulk glasses of oxides and oxynitrides, this method's mean error, and its root-mean-square error in a change, were: density 1% low and 5% (45 cases); Young's modulus 18% low and 21% (29 cases); index 1% high and 3% (34 cases); dielectric constant κ 3% low and 37% (76 cases); Tauc gap 13% low and 23% (31 cases, and 1 with no value). Over amorphous materials of all sorts, they were 1% high and 2% for 50 bond lengths, and 1% high and 13% for 53 coordination numbers. No formation energy or thermal conductivity was compared.", "properties": {"density": {"bar": "met", "least_change_taken_as_resolved": "12%"}, "Young's modulus": {"bar": "missed, with an error in a change of 21% (23% among films), against a bar of 11% and 64% for predicting no change", "least_change_taken_as_resolved": "26%"}, "refractive index": {"bar": "missed, with an error in a change of 4.1% among films, against a bar of 3.5% and 19% for predicting no change", "least_change_taken_as_resolved": "7%"}, "dielectric constant κ": {"bar": "missed, with an error in a change of 37% (45% among films), against a bar of 15% and 90% for predicting no change", "least_change_taken_as_resolved": "45%"}, "Tauc gap": {"bar": "missed, with an error in a change of 23%, against a bar of 9% and 39% for predicting no change", "least_change_taken_as_resolved": "26%"}, "mean bond length": {"bar": "missed, with an error in a change of 2.7% among films, against a bar of 2% and 22% for predicting no change", "least_change_taken_as_resolved": "4%"}, "mean coordination number": {"bar": "missed, with an error in a change of 13% (15% among films), against a bar of 10% and 69% for predicting no change", "least_change_taken_as_resolved": "17%"}}}, "atoms_in_the_cell": {"Al": 14, "N": 16, "O": 45, "Si": 24}, "density_g_per_cm3": 2.847, "youngs_modulus_gpa": 149.789, "mean_coordination": 4.158, "mean_bond_length_angstrom": 1.732, "formation_energy_ev_per_atom": -2.468, "static_dielectric_constant": 6.757, "refractive_index": 1.711, "tauc_gap_ev": 5.31, "bulk_modulus_gpa": 90.877, "shear_modulus_gpa": 61.124, "electronic_dielectric_constant": 2.876, "hse06_gap_between_levels_at_gamma_ev": 4.432, "failures": [], "structure_from_the_learned_potential": {"cubic_cell_side_angstrom": 10.559, "positions_angstrom": {"Al": [[4.933, 3.948, 10.138], [0.938, 1.527, 5.58], [10.206, 3.532, 4.198], [4.591, 6.013, 1.57], [9.459, 6.742, 6.709], [10.172, 3.351, 1.247], [2.187, 4.365, 2.075], [10.438, 9.449, 8.304], [10.474, 1.28, 10.249], [6.386, 8.196, 1.546], [3.393, 9.166, 1.164], [7.793, 8.737, 6.603], [8.132, 1.746, 4.473], [10.471, 0.416, 3.02]], "N": [[7.485, 8.572, 0.047], [4.225, 4.158, 1.28], [1.854, 8.124, 3.714], [8.793, 4.612, 1.456], [0.148, 6.876, 1.494], [2.905, 3.334, 3.467], [1.508, 8.902, 1.011], [7.674, 1.194, 6.139], [9.868, 9.149, 3.006], [0.357, 4.353, 2.749], [5.888, 10.107, 1.399], [1.29, 0.372, 4.248], [4.631, 7.238, 4.251], [6.774, 3.687, 10.301], [7.103, 8.202, 3.305], [10.061, 8.224, 9.579]], "O": [[5.137, 7.83, 8.456], [1.026, 3.361, 5.326], [5.432, 10.165, 4.045], [5.203, 2.01, 7.392], [6.853, 3.789, 6.57], [10.263, 1.648, 6.783], [3.747, 9.528, 10.078], [3.189, 9.597, 5.434], [6.383, 6.034, 1.266], [9.849, 1.776, 4.05], [8.39, 3.587, 4.469], [9.449, 2.802, 10.191], [8.192, 6.073, 9.902], [7.502, 0.953, 3.127], [4.59, 7.755, 1.372], [5.109, 5.829, 6.568], [2.573, 1.338, 6.777], [7.816, 2.039, 8.347], [7.021, 5.865, 4.986], [4.748, 5.393, 9.219], [5.152, 4.554, 3.94], [9.722, 0.411, 8.955], [1.397, 9.661, 7.509], [2.95, 6.012, 2.439], [3.311, 10.094, 2.652], [3.422, 3.637, 6.27], [5.247, 2.003, 2.799], [2.97, 6.55, 7.623], [4.111, 10.115, 7.659], [1.447, 3.811, 0.48], [8.21, 7.525, 7.858], [8.914, 7.941, 5.44], [6.142, 10.247, 9.113], [1.42, 4.477, 8.462], [0.445, 6.777, 7.396], [1.325, 1.838, 9.429], [7.732, 1.01, 0.137], [6.253, 8.661, 5.938], [2.469, 5.653, 4.927], [1.686, 6.679, 9.814], [10.498, 1.463, 1.473], [9.064, 9.836, 7.114], [3.498, 3.013, 8.983], [9.171, 5.11, 6.304], [9.246, 6.469, 3.535]], "Si": [[3.667, 2.48, 7.349], [8.742, 8.039, 3.738], [6.864, 10.174, 0.038], [2.948, 6.853, 3.891], [5.823, 8.621, 4.381], [5.395, 5.85, 4.97], [7.514, 5.117, 0.48], [0.715, 7.688, 0.087], [1.587, 6.122, 8.297], [7.834, 4.635, 5.599], [2.758, 10.17, 6.864], [2.46, 9.776, 3.979], [8.974, 0.931, 7.379], [9.847, 5.665, 2.265], [4.537, 6.4, 7.976], [1.855, 3.324, 9.509], [6.753, 2.254, 7.03], [7.854, 2.448, 9.986], [2.513, 4.021, 4.95], [5.973, 0.506, 2.782], [8.448, 7.644, 9.575], [4.776, 9.359, 8.898], [0.691, 8.268, 2.416], [4.489, 3.41, 2.873]]}}, "structure_relaxed_by_dft": {"cubic_cell_side_angstrom": 10.519, "positions_angstrom": {"Al": [[4.905, 3.88, 10.115], [0.809, 1.589, 5.486], [10.065, 3.762, 4.385], [4.522, 5.99, 1.464], [9.459, 6.631, 6.52], [10.134, 3.336, 1.324], [2.171, 4.329, 2.144], [10.412, 9.424, 8.262], [10.428, 1.224, 10.298], [6.348, 8.122, 1.498], [3.362, 9.153, 1.122], [7.773, 8.649, 6.568], [8.073, 1.756, 4.441], [10.346, 0.467, 3.077]], "N": [[7.47, 8.498, 10.511], [4.223, 4.12, 1.306], [1.816, 8.116, 3.659], [8.752, 4.6, 1.451], [0.116, 6.878, 1.455], [2.939, 3.32, 3.516], [1.485, 8.879, 0.935], [7.658, 1.239, 6.124], [9.803, 9.16, 2.953], [0.33, 4.373, 2.821], [5.886, 10.067, 1.363], [1.247, 0.382, 4.233], [4.586, 7.243, 4.256], [6.742, 3.638, 10.284], [7.044, 8.186, 3.268], [10.03, 8.117, 9.45]], "O": [[5.113, 7.807, 8.433], [1.03, 3.404, 5.362], [5.41, 10.164, 4.016], [5.22, 2.098, 7.405], [6.964, 3.859, 6.635], [10.254, 1.632, 6.84], [3.738, 9.546, 10.012], [3.174, 9.58, 5.387], [6.341, 6.036, 1.238], [9.829, 1.888, 4.202], [8.115, 3.555, 4.265], [9.448, 2.785, 10.195], [8.147, 5.987, 9.818], [7.571, 0.855, 3.102], [4.54, 7.736, 1.326], [5.107, 5.804, 6.585], [2.575, 1.358, 6.771], [7.812, 2.024, 8.35], [6.987, 5.943, 5.014], [4.724, 5.375, 9.251], [5.185, 4.528, 4.006], [9.702, 0.388, 8.969], [1.414, 9.585, 7.473], [2.93, 5.992, 2.416], [3.282, 10.066, 2.616], [3.421, 3.679, 6.315], [5.336, 2.024, 2.821], [2.95, 6.465, 7.605], [4.127, 10.098, 7.582], [1.439, 3.779, 0.56], [8.205, 7.36, 7.73], [8.91, 7.932, 5.374], [6.152, 10.221, 9.053], [1.418, 4.355, 8.481], [0.422, 6.531, 7.306], [1.374, 1.74, 9.539], [7.757, 0.974, 0.155], [6.234, 8.648, 5.908], [2.458, 5.656, 4.903], [1.671, 6.584, 9.77], [10.408, 1.473, 1.556], [8.975, 9.789, 7.133], [3.506, 2.977, 9.019], [9.289, 5.004, 5.801], [9.174, 6.488, 3.47]], "Si": [[3.657, 2.486, 7.356], [8.684, 8.051, 3.674], [6.878, 10.108, 0.014], [2.918, 6.856, 3.859], [5.779, 8.616, 4.358], [5.347, 5.872, 4.983], [7.47, 5.078, 0.474], [0.705, 7.635, 0.037], [1.572, 5.991, 8.263], [7.738, 4.608, 5.434], [2.748, 10.167, 6.817], [2.424, 9.767, 3.946], [8.932, 0.933, 7.387], [9.806, 5.658, 2.24], [4.514, 6.367, 7.986], [1.862, 3.242, 9.568], [6.767, 2.301, 7.034], [7.856, 2.428, 9.991], [2.518, 4.023, 4.984], [6.006, 0.495, 2.745], [8.423, 7.545, 9.468], [4.769, 9.354, 8.836], [0.663, 8.278, 2.355], [4.512, 3.408, 2.899]]}}, "run_times": ["melt and quench on the learned potential PET-MAD-S 1.6 (with VASP's single points, to correct its pressure), 6 runs (99 to 101 atoms): 5,071 to 5,469 s each on 4 vCPUs (AMD EPYC, Intel Xeon).", "r²SCAN+rVV10 relaxation in VASP, 6 runs (99 to 101 atoms): 290 to 566 s each on 16 vCPUs (AMD EPYC).", "r²SCAN response to a field in VASP, 4 runs (99 to 101 atoms): 970 to 1,544 s each on 16 vCPUs (AMD EPYC, Intel Xeon).", "r²SCAN+rVV10 force constants in VASP, 4 runs (99 to 101 atoms): 464 to 841 s each on 16 vCPUs (AMD EPYC).", "r²SCAN+rVV10 elastic constants in VASP, 6 runs (99 to 101 atoms): 558 to 1,442 s each on 16 vCPUs (AMD EPYC, Intel Xeon).", "HSE06 levels in VASP, 4 runs (99 to 101 atoms): 68 to 150 s each on 16 vCPUs (AMD EPYC, Intel Xeon).", "r²SCAN optical spectrum in VASP, 4 runs (99 to 101 atoms): 227 to 716 s each on 16 vCPUs (AMD EPYC, Intel Xeon)."]}